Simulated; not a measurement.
{"series": "The resistance of grain boundaries in Pd (fcc): symmetric tilt about [001]", "what_changes": "the tilt angle, which is 0° on (100). A member keeps its usual name, which may be another description of the same boundary.", "about": "These values are gathered from the members' own records, and the series may have further members that aren't given here. A pair of members is compared in the methods that have both. The methods disagree on it if two put it in opposite orders, each by more than any stated margin, and it's otherwise too close to tell if one is within that margin. Signs are counted likewise. A percentage is null where the mean size is within the margin. Agreement between methods doesn't show that they're right.", "quantities": [{"quantity": "the specific resistance at 300 K, in fΩ m²", "methods_and_checks": ["The resistance leaves out the perfect crystals' ballistic one. This method missed its lab check. As a share of what measured polycrystals show for each boundary crossed, which is itself uncertain by up to twofold, the median resistance of clean coincidence boundaries was about 90% in Al, 20% in Cu and 20% in Ni. Against less certain measurements it was about 50% in Au and 80% in Mo. Aluminium's coherent twin resisted 9 times as much as in its one measurement, in each of two programs. Earlier studies by this method missed too, as real boundaries in bulk metals resisted more than the calculated ones."], "members": [{"member": "Σ37 (610)[001] symmetric tilt boundary, at 18.9°"}, {"member": "Σ13 (510)[001] symmetric tilt boundary, at 22.6°"}, {"member": "Σ17 (410)[001] symmetric tilt boundary, at 28.1°"}, {"member": "Σ5 (310)[001] symmetric tilt boundary, at 36.9°"}, {"member": "Σ29 (520)[001] symmetric tilt boundary, at 43.6°"}, {"member": "Σ5 (210)[001] symmetric tilt boundary, at 53.1°"}, {"member": "Σ17 (530)[001] symmetric tilt boundary, at 61.9°"}, {"member": "Σ13 (320)[001] symmetric tilt boundary, at 67.4°"}, {"member": "Σ25 (430)[001] symmetric tilt boundary, at 73.7°"}, {"member": "Σ41 (540)[001] symmetric tilt boundary, at 77.3°"}]}]}